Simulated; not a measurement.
{"series": "On amorphous Al₂O₃ with 7.2 F per nm², one Al atom takes one hfac after another", "what_changes": "their number", "about": "These values are gathered from the members' own records, and the series may have further members that aren't given here. A pair of members is compared in the methods that have both. The methods disagree on it if two put it in opposite orders, each by more than any stated margin, and it's otherwise too close to tell if one is within that margin. Signs are counted likewise. A percentage is null where the mean size is within the margin. Agreement between methods doesn't show that they're right.", "quantities": [{"quantity": "the energy to take up the last ligand from its acid, in eV", "methods_and_checks": ["A model of a step in thermal atomic layer etching. Materials and reagents are varied systematically, so this pair needn't be a known or workable etch. Each value is the energy of its equation's right side less the left, so a large positive one is a very unfavourable step. What isn't in square brackets is a gas. Each gas is the one written molecule, though some would condense or form dimers, as those of Al and Ga do strongly. Plane-wave PAW DFT, with no zero-point terms. Learned potentials proposed the structures, r²SCAN+rVV10 converged them, and any other method is a single point on those. RPBE has no dispersion term, so can put a state that dispersion binds, as it does a large adsorbed molecule, far too high. This sort missed our check against the temperatures at which chlorosilanes and TiCl₄ begin to etch fluoride powders, which tests only an order. Over 17 cases, the energy of an atom's whole removal from one flat face in r²SCAN+rVV10 put 28 of 38 like pairs (74%) in the measured order, where the mark was 75% and chance gives 50%. Those cases rest on seven slabs, and no other ligand or sort of surface was tested. With two or more ligands on the atom, one search alone can miss a far lower form. "], "members": [{"member": "1", "note": "[surface] + Hhfac → [Al with 1 hfac] + HF. With 1 hfac, the Al atom has moved 2.9 Å from its site. hfac is hexafluoroacetylacetonate. The whole face can rebuild to a lower form. Its own record lists a doubt.", "r²SCAN+rVV10": -0.71, "HSE06-D3(BJ)": -0.63, "rev-vdW-DF2": -0.68, "RPBE": -0.15, "ωB97M-V": -0.86}, {"member": "2", "note": "[Al with 1 hfac] + Hhfac → [Al with 2 hfac] + HF. With 1 hfac, the Al atom has moved 2.9 Å from its site. With 2 hfac, the Al atom has moved 2.8 Å from its site. hfac is hexafluoroacetylacetonate. The whole face can rebuild to a lower form. Its own record lists a doubt.", "r²SCAN+rVV10": -0.55, "HSE06-D3(BJ)": -0.34, "rev-vdW-DF2": -0.26, "RPBE": 1.04, "ωB97M-V": -0.58}, {"member": "3", "note": "[Al with 2 hfac] + Hhfac → [Al with 3 hfac] + HF. With 2 hfac, the Al atom has moved 2.8 Å from its site. With 3 hfac, the Al atom has moved 2.4 Å from its site, and is already partly removed. hfac is hexafluoroacetylacetonate. By a learned potential, the surface with 3 hfac on its Al atom and 3 F fewer is metastable by about 0.5 eV. The whole face can rebuild to a lower form. Its own record lists a doubt.", "r²SCAN+rVV10": 1.17, "HSE06-D3(BJ)": 1.32, "rev-vdW-DF2": 1.38, "RPBE": 2.5, "ωB97M-V": 1.22}], "agreement": {"margin": 0.03, "all methods but RPBE": {"on_each_member's_sign": {"agree": 3, "disagree": 0}, "on_each_pair's_order": {"agree": 3, "disagree": 0}}, "all methods": {"on_each_member's_sign": {"agree": 2, "disagree": 1}, "on_each_pair's_order": {"agree": 3, "disagree": 0}}, "HSE06-D3(BJ) against r²SCAN+rVV10": {"on_each_member's_sign": {"agree": 3, "disagree": 0}, "on_each_pair's_order": {"agree": 3, "disagree": 0}, "mean_difference": 0.147, "mean_absolute_difference_as_percent_of_the_mean_size": 18.1, "mean_absolute_difference_in_changes_between_members_as_percent_of_their_mean_size": 6.9}, "rev-vdW-DF2 against r²SCAN+rVV10": {"on_each_member's_sign": {"agree": 3, "disagree": 0}, "on_each_pair's_order": {"agree": 3, "disagree": 0}, "mean_difference": 0.177, "mean_absolute_difference_as_percent_of_the_mean_size": 21.8, "mean_absolute_difference_in_changes_between_members_as_percent_of_their_mean_size": 13.8}, "ωB97M-V against r²SCAN+rVV10": {"on_each_member's_sign": {"agree": 3, "disagree": 0}, "on_each_pair's_order": {"agree": 3, "disagree": 0}, "mean_difference": -0.0433, "mean_absolute_difference_as_percent_of_the_mean_size": 9.5, "mean_absolute_difference_in_changes_between_members_as_percent_of_their_mean_size": 10.6}, "RPBE against r²SCAN+rVV10": {"on_each_member's_sign": {"agree": 2, "disagree": 1}, "on_each_pair's_order": {"agree": 3, "disagree": 0}, "mean_difference": 1.16, "mean_absolute_difference_as_percent_of_the_mean_size": 143.2, "mean_absolute_difference_in_changes_between_members_as_percent_of_their_mean_size": 54.8}}}, {"quantity": "the energy for the atom to leave with its ligands, in eV", "methods_and_checks": ["A model of a step in thermal atomic layer etching. Materials and reagents are varied systematically, so this pair needn't be a known or workable etch. Each value is the energy of its equation's right side less the left, so a large positive one is a very unfavourable step. What isn't in square brackets is a gas. Each gas is the one written molecule, though some would condense or form dimers, as those of Al and Ga do strongly. Plane-wave PAW DFT, with no zero-point terms. Learned potentials proposed the structures, r²SCAN+rVV10 converged them, and any other method is a single point on those. RPBE has no dispersion term, so can put a state that dispersion binds, as it does a large adsorbed molecule, far too high. This sort missed our check against the temperatures at which chlorosilanes and TiCl₄ begin to etch fluoride powders, which tests only an order. Over 17 cases, the energy of an atom's whole removal from one flat face in r²SCAN+rVV10 put 28 of 38 like pairs (74%) in the measured order, where the mark was 75% and chance gives 50%. Those cases rest on seven slabs, and no other ligand or sort of surface was tested. With two or more ligands on the atom, one search alone can miss a far lower form. "], "members": [{"member": "1", "note": "[Al with 1 hfac] → [vacancy] + AlF₂(hfac). With 1 hfac, the Al atom has moved 2.9 Å from its site. The whole face can rebuild to a lower form. Its own record lists a doubt.", "r²SCAN+rVV10": 3.08, "HSE06-D3(BJ)": 2.91, "rev-vdW-DF2": 2.64, "RPBE": 1.25, "ωB97M-V": 3.09}, {"member": "2", "note": "[Al with 2 hfac] → [vacancy] + AlF(hfac)₂. With 2 hfac, the Al atom has moved 2.8 Å from its site. The whole face can rebuild to a lower form. Its own record lists a doubt.", "r²SCAN+rVV10": 3.51, "HSE06-D3(BJ)": 3.15, "rev-vdW-DF2": 2.87, "RPBE": 0.4, "ωB97M-V": 3.52}, {"member": "3", "note": "[Al with 3 hfac] → [vacancy] + Al(hfac)₃. With 3 hfac, the Al atom has moved 2.4 Å from its site, and is already partly removed. By a learned potential, the surface with 3 hfac on its Al atom and 3 F fewer is metastable by about 0.5 eV. The whole face can rebuild to a lower form. Its own record lists a doubt.", "r²SCAN+rVV10": 1.86, "HSE06-D3(BJ)": 1.4, "rev-vdW-DF2": 1.1, "RPBE": -2.09, "ωB97M-V": 1.79}], "agreement": {"margin": 0.03, "all methods but RPBE": {"on_each_member's_sign": {"agree": 3, "disagree": 0}, "on_each_pair's_order": {"agree": 3, "disagree": 0}}, "all methods": {"on_each_member's_sign": {"agree": 2, "disagree": 1}, "on_each_pair's_order": {"agree": 2, "disagree": 1}}, "HSE06-D3(BJ) against r²SCAN+rVV10": {"on_each_member's_sign": {"agree": 3, "disagree": 0}, "on_each_pair's_order": {"agree": 3, "disagree": 0}, "mean_difference": -0.33, "mean_absolute_difference_as_percent_of_the_mean_size": 11.7, "mean_absolute_difference_in_changes_between_members_as_percent_of_their_mean_size": 17.6}, "rev-vdW-DF2 against r²SCAN+rVV10": {"on_each_member's_sign": {"agree": 3, "disagree": 0}, "on_each_pair's_order": {"agree": 3, "disagree": 0}, "mean_difference": -0.613, "mean_absolute_difference_as_percent_of_the_mean_size": 21.8, "mean_absolute_difference_in_changes_between_members_as_percent_of_their_mean_size": 19.4}, "ωB97M-V against r²SCAN+rVV10": {"on_each_member's_sign": {"agree": 3, "disagree": 0}, "on_each_pair's_order": {"agree": 3, "disagree": 0}, "mean_difference": -0.0167, "mean_absolute_difference_as_percent_of_the_mean_size": 1.1, "mean_absolute_difference_in_changes_between_members_as_percent_of_their_mean_size": 4.8}, "RPBE against r²SCAN+rVV10": {"on_each_member's_sign": {"agree": 2, "disagree": 1}, "on_each_pair's_order": {"agree": 2, "disagree": 1}, "mean_difference": -2.96, "mean_absolute_difference_as_percent_of_the_mean_size": 105.2, "mean_absolute_difference_in_changes_between_members_as_percent_of_their_mean_size": 128.5}}}, {"quantity": "the energy of the whole removal from this site, in eV", "methods_and_checks": ["A model of a step in thermal atomic layer etching. Materials and reagents are varied systematically, so this pair needn't be a known or workable etch. Each value is the energy of its equation's right side less the left, so a large positive one is a very unfavourable step. What isn't in square brackets is a gas. Each gas is the one written molecule, though some would condense or form dimers, as those of Al and Ga do strongly. Plane-wave PAW DFT, with no zero-point terms. Learned potentials proposed the structures, r²SCAN+rVV10 converged them, and any other method is a single point on those. RPBE has no dispersion term, so can put a state that dispersion binds, as it does a large adsorbed molecule, far too high. This sort missed our check against the temperatures at which chlorosilanes and TiCl₄ begin to etch fluoride powders, which tests only an order. Over 17 cases, the energy of an atom's whole removal from one flat face in r²SCAN+rVV10 put 28 of 38 like pairs (74%) in the measured order, where the mark was 75% and chance gives 50%. Those cases rest on seven slabs, and no other ligand or sort of surface was tested. With two or more ligands on the atom, one search alone can miss a far lower form. "], "members": [{"member": "1", "note": "[surface] + Hhfac → [vacancy] + AlF₂(hfac) + HF. The whole face can rebuild to a lower form. Its own record lists a doubt.", "r²SCAN+rVV10": 2.37, "HSE06-D3(BJ)": 2.28, "rev-vdW-DF2": 1.96, "RPBE": 1.1, "ωB97M-V": 2.23}, {"member": "2", "note": "[surface] + 2 Hhfac → [vacancy] + AlF(hfac)₂ + 2 HF. The whole face can rebuild to a lower form. Its own record lists a doubt.", "r²SCAN+rVV10": 2.25, "HSE06-D3(BJ)": 2.18, "rev-vdW-DF2": 1.93, "RPBE": 1.29, "ωB97M-V": 2.08}, {"member": "3", "note": "[surface] + 3 Hhfac → [vacancy] + Al(hfac)₃ + 3 HF. The whole face can rebuild to a lower form. Its own record lists a doubt.", "r²SCAN+rVV10": 1.77, "HSE06-D3(BJ)": 1.75, "rev-vdW-DF2": 1.54, "RPBE": 1.29, "ωB97M-V": 1.57}], "agreement": {"margin": 0.03, "all methods but RPBE": {"on_each_member's_sign": {"agree": 3, "disagree": 0}, "on_each_pair's_order": {"agree": 2, "disagree": 0, "too_close_to_tell": 1}}, "all methods": {"on_each_member's_sign": {"agree": 3, "disagree": 0}, "on_each_pair's_order": {"agree": 0, "disagree": 2, "too_close_to_tell": 1}}, "HSE06-D3(BJ) against r²SCAN+rVV10": {"on_each_member's_sign": {"agree": 3, "disagree": 0}, "on_each_pair's_order": {"agree": 3, "disagree": 0}, "mean_difference": -0.06, "mean_absolute_difference_as_percent_of_the_mean_size": 2.8, "mean_absolute_difference_in_changes_between_members_as_percent_of_their_mean_size": 11.7}, "rev-vdW-DF2 against r²SCAN+rVV10": {"on_each_member's_sign": {"agree": 3, "disagree": 0}, "on_each_pair's_order": {"agree": 2, "disagree": 0, "too_close_to_tell": 1}, "mean_difference": -0.32, "mean_absolute_difference_as_percent_of_the_mean_size": 15.0, "mean_absolute_difference_in_changes_between_members_as_percent_of_their_mean_size": 30.0}, "ωB97M-V against r²SCAN+rVV10": {"on_each_member's_sign": {"agree": 3, "disagree": 0}, "on_each_pair's_order": {"agree": 3, "disagree": 0}, "mean_difference": -0.17, "mean_absolute_difference_as_percent_of_the_mean_size": 8.0, "mean_absolute_difference_in_changes_between_members_as_percent_of_their_mean_size": 10.0}, "RPBE against r²SCAN+rVV10": {"on_each_member's_sign": {"agree": 3, "disagree": 0}, "on_each_pair's_order": {"agree": 0, "disagree": 2, "too_close_to_tell": 1}, "mean_difference": -0.903, "mean_absolute_difference_as_percent_of_the_mean_size": 42.4, "mean_absolute_difference_in_changes_between_members_as_percent_of_their_mean_size": 131.7}}}]}